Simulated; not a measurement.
{"formula": "Ce2Si2IBr", "space_group": "P3m1", "property": "relaxed structure and formation energy", "method": {"name": "r²SCAN+rVV10", "program": "dft", "known_error": "On layered crystals in our tests, it missed measured formation enthalpies by 0.08 eV per atom and volumes by 1.9% on average. Its competing phases and elements may have used any of our builds. Put on one zero, their energies agreed within 0.13 meV per atom in nine of ten, but about one magnetic run in fifty ended in another state."}, "notes": ["A learned potential took the relaxation's first steps, and DFT finished it. No distortion of lower symmetry was looked for, except any that an order of spins or orbitals brings, so the crystal may be unstable against one.", "The values with spin–orbit coupling rest on a further run, with no atom moved and the spins started along c. All the others leave it out.", "The hull is built from a list of measured and predicted phases of these elements, in the same method. Most of those were relaxed by a learned potential and then loosely by DFT, which in a few left the potential's cell as it was.", "The states at the Fermi level are averaged over about 0.1 eV.", "A label such as Ce1 counts that element's sites, in the structure's order.", "Our list of phases has no other structure of this formula, so none was compared.", "r²SCAN leaves the 4f electron of trivalent Ce at the Fermi level, which can make an insulator a metal. A partly filled 4f shell has several states in r²SCAN, and a calculation can end in one that is up to 0.1 eV per atom above the lowest.", "Without a U, r²SCAN+rVV10 can turn an insulating oxide or halide with moments into a metal.", "r²SCAN+rVV10 can give a metal moments that are too large, or that the real one lacks, and can choose the wrong order.", "The moment on Ce is the spin alone, without the orbital moment, which opposes the spin and is usually larger."], "structure": {"cell": {"a": 4.129, "c": 11.354}, "sites": [["Ce", "1a", 0, 0, 0], ["Ce", "1a", 0, 0, 0.3553], ["Si", "1b", "1/3", "2/3", 0.1711], ["Si", "1c", "2/3", "1/3", 0.1848], ["I", "1b", "1/3", "2/3", 0.5465], ["Br", "1c", "2/3", "1/3", 0.8326]], "relaxed_in": "r²SCAN+rVV10", "before_relaxation": {"source": "a calculated one from the Open Quantum Materials Database", "space_group": "P3m1", "cell": {"a": 4.203, "c": 11.873}, "sites": [["Ce", "1a", 0, 0, 0], ["Ce", "1a", 0, 0, 0.3446], ["Si", "1b", "1/3", "2/3", 0.1671], ["Si", "1c", "2/3", "1/3", 0.1775], ["I", "1b", "1/3", "2/3", 0.5282], ["Br", "1c", "2/3", "1/3", 0.8385]]}}, "values": {"formation_energy_eV_per_atom": -1.292, "energy_above_hull_meV_per_atom": 1, "cohesive_energy_eV_per_atom": 4.84, "band_gap_eV": 0.0, "states_at_fermi_level_per_eV_per_atom": 0.42, "unenhanced_sommerfeld_coefficient_mJ_per_K2_per_mol_of_atoms": 0.98, "density_g_per_cm3": 5.38, "volume_Å3_per_atom": 27.94, "magnetic_order": "antiferromagnetic", "kind_of_order_is_decided_in_this_method": true, "net_moment_μB_per_formula_unit": 0.0, "formation_energy_with_spin_orbit_eV_per_atom": -1.286, "band_gap_with_spin_orbit_eV": 0.0, "states_at_fermi_level_with_spin_orbit_per_eV_per_atom": 0.43, "dimensions_of_bonding": 2, "is_polar": true, "nearest_neighbours_Å": {"Si–Si": 2.39, "Ce–Br": 3.05, "Ce–Si": 3.07, "Ce–I": 3.22}, "neighbours": {"Ce1": "3 Br at 3.05 Å and 6 Si (3 at 3.08 and 3 at 3.18 Å)", "Ce2": "6 Si (3 at 3.07 and 3 at 3.17 Å) and 3 I at 3.22 Å", "Si1": "3 Si at 2.39 Å and 6 Ce (3 at 3.08 and 3 at 3.17 Å)", "Si2": "3 Si at 2.39 Å and 6 Ce (3 at 3.07 and 3 at 3.18 Å)", "I": "3 Ce at 3.22 Å [ICe₃ trigonal pyramid]", "Br": "3 Ce at 3.05 Å [BrCe₃ trigonal pyramid]"}, "lowest_mixture_of_other_formulas": [{"formula": "CeSiBr", "space_group": "P-3m1", "share_of_atoms": 0.5, "formation_energy_eV_per_atom": -1.398, "structure_is_by_analogy": true}, {"formula": "CeSiI", "space_group": "P-3m1", "share_of_atoms": 0.5, "formation_energy_eV_per_atom": -1.188, "structure_is_from": "the Materials Project"}], "energy_above_that_mixture_meV_per_atom": 1}, "notes_on_the_results": {"notes": ["Through its 3 Br, Ce1 shares corners with 6 Ce (Ce–Br–Ce 85°). Through its 3 I, Ce2 shares corners with 6 Ce (Ce–I–Ce 80°). That count leaves out Si.", "The strongest bonds, judged by their lengths, form layers, and the shortest contact between those is I–Br at 4.03 Å.", "The formation energy is relative to fcc Ce, diamond Si, solid I₂ and solid Br₂."]}, "run_times": {"relaxation_and_ground_state": ["The learned potential PET-MAD, first guess at the structure, which DFT may not use (6 atoms): 23 s on 4 vCPUs (AMD EPYC).", "r²SCAN+rVV10 single point, 4 runs (6 atoms, spin-polarised): from 2.1 min (243 k-points, light settings) to 2.9 min (288 k-points, light settings) on 4 vCPUs (Intel Xeon), summing to 9.6 min.", "r²SCAN+rVV10 single point, 10 runs (spin-polarised): from 55 s (12 atoms, 144 k-points, light settings) to 25 min (24 atoms, 72 k-points, light settings) on 16 vCPUs, summing to 87 min.", "r²SCAN+rVV10 relaxation, 5 runs (spin-polarised): from 2.2 min (6 atoms, 243 k-points, 7 steps) to 62 min (24 atoms, 144 k-points, 6 steps) on 16 vCPUs (Intel Xeon), summing to 1.7 h.", "r²SCAN+rVV10 relaxation, 6 runs (spin-polarised): from 13 min (12 atoms, 288 k-points, 5 steps) to 80 min (24 atoms, 72 k-points, 9 steps) on 32 vCPUs (Intel Xeon), summing to 3.9 h.", "r²SCAN+rVV10 single point (6 atoms, 243 k-points, light settings): 9 s on 4 vCPUs (Intel Xeon).", "r²SCAN+rVV10 relaxation, with its SCF unconverged, 6 runs (spin-polarised): from 4.3 min (12 atoms, 112 k-points) to 27 min (24 atoms, 72 k-points) on 16 vCPUs (Intel Xeon), summing to 60 min.", "r²SCAN+rVV10 single point with band energies, 2 runs (12 atoms, 288 k-points, bands at 207 k-points, spin-polarised): 7.1 to 8.3 min each on 16 vCPUs (Intel Xeon).", "r²SCAN+rVV10 single point with density of states (12 atoms, 72 k-points, 576-point k-mesh for the density of states, spin-polarised): 4.3 min on 16 vCPUs (Intel Xeon).", "r²SCAN+rVV10+SOC single point with density of states (12 atoms, 72 k-points, 576-point k-mesh for the density of states): 34 min on 16 vCPUs (Intel Xeon).", "Together these used 206 vCPU-hours."]}}